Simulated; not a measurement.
{"conductor": "Cu (fcc)", "boundary": "Σ55 (9-52)[11-2] symmetric tilt boundary", "disorientation_deg": 38.6, "series": ["The resistance of grain boundaries in Cu (fcc): symmetric tilt about [11-2]", "The resistance of the Σ55 (9-52)[11-2] symmetric tilt boundary in cubic conductors"], "method": "Landauer transmission at zero bias between two semi-infinite perfect crystals, from plane-wave PAW DFT in our DFT code, in r²SCAN, PBEsol and LAK (the meta-GGA of Lebeda, Aschebrock and Kümmel), all on one structure. The junction's potential comes from a slab of 321 atoms, with about 15 Å or more of each crystal, k-points that span 38 Å or more, a Gaussian smearing of 0.1 eV and no search for lower electronic states. Each crystal's potential comes from a bulk run of its own. The plane waves fade out smoothly around 450 eV in r²SCAN, 360 eV in PBEsol and 570 eV in LAK. The conductance per area, G, is averaged over the electrons' energies at 300 K, with the atoms at rest, and is summed over 951 inequivalent k-points in r²SCAN, which the program refined. With G₁ and G₂ the perfect crystals' ballistic conductances, the specific resistance is 1/G − (1/G₁ + 1/G₂)/2, a formula that takes the arriving electrons' directions to be randomised. 1 fΩ m² is 10⁻¹⁵ Ω m². In r²SCAN, PBEsol and LAK we left out the program's second self-consistent run, at 300 K and on refined k-points.", "structure_found_by": "The clean boundary is flat, ordered and at 0 K. 3,041 trials on interatomic potentials, ranked by the learned potential PET-MAD, proposed its forms. r²SCAN relaxed the best in a periodic bicrystal, whose boundaries are about 13 Å apart, and this is the lowest that ended soundly, or the simplest that ties with it. It was then set between two perfect crystals at r²SCAN's lattice, which were held at the offset of that bicrystal's grains, and r²SCAN relaxed the 25 Å between them again, in a slab with about 7 Å or more of each.", "tests": "On 15 ordered grain boundaries in 11 conductors, 25 Å of each crystal in the slab changed the resistance by at most 0.5%. Relaxing a region about 10 Å thicker around each of those boundaries changed its resistance by at most 2%. As a second code, SIESTA with TBtrans repeated 200 of our smaller ordered boundaries in PBEsol, on the same structures and by the same formula. Of those, 95 had a guest, and 183 were drawn at random. It gave no result on 2 more. Our DFT code's whole resistance differed from SIESTA's by a median 1.3%, and by at most 20%.", "lab_check": "This method missed its lab check. As a share of what measured polycrystals show for each boundary crossed, which is itself uncertain by up to twofold, the median resistance of clean coincidence boundaries was about 90% in Al, 20% in Cu and 20% in Ni. Against less certain measurements it was about 50% in Au and 80% in Mo. Aluminium's coherent twin resisted 9 times as much as in its one measurement, in each of two programs. Earlier studies by this method missed too, as real boundaries in bulk metals resisted more than the calculated ones.", "results": {"r²SCAN": {"specific_resistance_fOhm_m2": 0.11, "conductance_per_fOhm_m2": 1.021, "perfect_crystal's_ballistic_conductance_per_fOhm_m2": 1.15, "percent_of_channels_reflected": 11.2, "program's_estimate_of_the_k_sum's_error_in_the_conductance_percent": 0.3}, "PBEsol": {"specific_resistance_fOhm_m2": 0.109, "conductance_per_fOhm_m2": 1.023, "perfect_crystal's_ballistic_conductance_per_fOhm_m2": 1.15, "percent_of_channels_reflected": 11.2, "program's_estimate_of_the_k_sum's_error_in_the_conductance_percent": 0.4}, "LAK": {"specific_resistance_fOhm_m2": 0.113, "conductance_per_fOhm_m2": 1.016, "perfect_crystal's_ballistic_conductance_per_fOhm_m2": 1.15, "percent_of_channels_reflected": 11.5, "program's_estimate_of_the_k_sum's_error_in_the_conductance_percent": 0.4}}, "range_across_methods_as_percent_of_their_mean": 3.2, "resistivity_that_one_such_boundary_across_a_line_every_10_nm_would_add_uOhm_cm": {"r²SCAN": 1.1, "PBEsol": 1.09, "LAK": 1.13}, "the_boundary": {"about": "In r²SCAN, for the clean boundary in the periodic bicrystal. A bond joins atoms within 3.05 Å. An atom is disturbed if its neighbours lie, as a root mean square, over a tenth of the shortest bond from their places in either grain. The grains are distorted even in their middles, so the bicrystal's two boundaries interact. ", "lattice_constants_A": [3.576, 3.576, 3.576], "energy_J_m2": 0.872, "excess_volume_A3_per_A2": 0.29, "repeat's_area_A2": 67.0, "the_boundary's_plane_is": "a mirror", "disturbed_atoms_per_nm2": 31.3, "net_bonds_missing_per_nm2": 8.9, "shortest_distances_A": {"bicrystal": {"Cu–Cu": 2.31}, "bulk": {"Cu–Cu": 2.53}}}, "its_electrons": {"method": "r²SCAN", "percent_reflected_at_0.15_eV_below_the_Fermi_level_at_it_and_0.15_eV_above": [10, 11, 12], "least_and_most_Bader_charge_e": {"between_the_crystals": {"Cu": [-0.06, 0.09]}, "in_the_lower_crystal": {"Cu": 0.0}}}, "structure": {"repeat_in_the_plane_A": [[4.3793, 0.0, 0.0], [1.4598, 15.31, 0.0]], "lower_crystal": {"fills_the_heights_below_A": 0.4, "vectors_A": [[-4.3793, 0.0, 0.0], [-1.4598, -15.31, 0.0], [0.7299, 4.3146, 0.1705]], "atoms_A": [["Cu", 2.19, 0.0, 6.451]]}, "atoms_between_A": [["Cu", 4.384, 2.087, 0.482], ["Cu", 0.729, 6.406, 0.65], ["Cu", 1.455, 10.719, 0.831], ["Cu", 2.193, 15.028, 0.996], ["Cu", 1.465, 4.037, 1.16], ["Cu", 2.184, 8.356, 1.337], ["Cu", 2.919, 12.662, 1.515], ["Cu", 2.199, 1.666, 1.677], ["Cu", 2.92, 5.989, 1.843], ["Cu", 3.639, 10.3, 2.03], ["Cu", 4.385, 14.609, 2.195], ["Cu", 3.659, 3.619, 2.353], ["Cu", 4.369, 7.942, 2.525], ["Cu", 5.105, 12.244, 2.712], ["Cu", 4.393, 1.247, 2.868], ["Cu", 0.733, 5.572, 3.028], ["Cu", 1.443, 9.883, 3.228], ["Cu", 2.198, 14.187, 3.39], ["Cu", 1.474, 3.2, 3.538], ["Cu", 2.177, 7.525, 3.717], ["Cu", 2.913, 11.821, 3.919], ["Cu", 2.208, 0.825, 4.068], ["Cu", 2.926, 5.154, 4.223], ["Cu", 3.625, 9.464, 4.433], ["Cu", 4.387, 13.767, 4.591], ["Cu", 3.668, 2.783, 4.73], ["Cu", 4.365, 7.113, 4.897], ["Cu", 5.099, 11.401, 5.119], ["Cu", 4.401, 0.404, 5.261], ["Cu", 0.744, 4.737, 5.406], ["Cu", 1.427, 9.046, 5.634], ["Cu", 2.198, 13.346, 5.789], ["Cu", 1.484, 2.367, 5.914], ["Cu", 2.178, 6.703, 6.081], ["Cu", 2.906, 10.979, 6.332], ["Cu", 2.215, -0.018, 6.465], ["Cu", 2.941, 4.321, 6.601], ["Cu", 3.606, 8.632, 6.842], ["Cu", 4.385, 12.926, 6.988], ["Cu", 3.676, 1.951, 7.099], ["Cu", 4.373, 6.297, 7.245], ["Cu", 5.092, 10.559, 7.538], ["Cu", 1.485, 14.867, 7.661], ["Cu", 0.762, 3.903, 7.786], ["Cu", 1.407, 8.217, 8.054], ["Cu", 2.193, 12.505, 8.187], ["Cu", 1.486, 1.532, 8.276], ["Cu", 2.192, 5.896, 8.413], ["Cu", 2.899, 10.138, 8.768], ["Cu", 3.674, 14.437, 8.877], ["Cu", 2.96, 3.483, 8.989], ["Cu", 3.591, 7.815, 9.27], ["Cu", 4.381, 12.094, 9.386], ["Cu", 3.668, 1.115, 9.447], ["Cu", 4.392, 5.502, 9.55], ["Cu", 5.092, 9.711, 9.99], ["Cu", 1.482, 13.996, 10.087], ["Cu", 0.775, 3.026, 10.175], ["Cu", 1.41, 7.427, 10.509], ["Cu", 2.204, 11.695, 10.582], ["Cu", 1.475, 0.706, 10.617], ["Cu", 2.196, 5.105, 10.697], ["Cu", 2.891, 9.303, 11.282], ["Cu", 2.929, 2.583, 11.409], ["Cu", 3.644, 13.588, 11.369], ["Cu", 3.63, 6.996, 11.67], ["Cu", 4.428, 11.281, 11.724], ["Cu", 3.686, 0.284, 11.737], ["Cu", 4.376, 4.632, 11.757], ["Cu", 4.973, 8.985, 12.902], ["Cu", 1.365, 13.335, 12.902], ["Cu", 0.629, 2.333, 12.902], ["Cu", 1.431, 6.607, 12.902], ["Cu", 2.239, 11.012, 12.902], ["Cu", 1.5, 0.032, 12.902], ["Cu", 2.182, 4.292, 12.902], ["Cu", 4.376, 4.632, 14.047], ["Cu", 3.686, 0.284, 14.067], ["Cu", 4.428, 11.281, 14.08], ["Cu", 3.63, 6.996, 14.134], ["Cu", 3.644, 13.588, 14.436], ["Cu", 2.929, 2.583, 14.396], ["Cu", 2.891, 9.303, 14.522], ["Cu", 2.196, 5.105, 15.108], ["Cu", 1.475, 0.706, 15.188], ["Cu", 2.204, 11.695, 15.222], ["Cu", 1.41, 7.427, 15.295], ["Cu", 0.775, 3.026, 15.629], ["Cu", 1.482, 13.996, 15.717], ["Cu", 5.092, 9.711, 15.815], ["Cu", 4.392, 5.502, 16.254], ["Cu", 3.668, 1.115, 16.357], ["Cu", 4.381, 12.094, 16.418], ["Cu", 3.591, 7.815, 16.534], ["Cu", 2.96, 3.483, 16.815], ["Cu", 3.674, 14.437, 16.927], ["Cu", 2.899, 10.138, 17.036], ["Cu", 2.192, 5.896, 17.391], ["Cu", 1.486, 1.532, 17.528], ["Cu", 2.193, 12.505, 17.617], ["Cu", 1.407, 8.217, 17.75], ["Cu", 0.762, 3.903, 18.018], ["Cu", 1.485, 14.867, 18.144], ["Cu", 5.092, 10.559, 18.266], ["Cu", 4.373, 6.297, 18.559], ["Cu", 3.676, 1.951, 18.706], ["Cu", 4.385, 12.926, 18.816], ["Cu", 3.606, 8.632, 18.962], ["Cu", 2.941, 4.321, 19.203], ["Cu", 2.215, -0.018, 19.34], ["Cu", 2.906, 10.979, 19.472], ["Cu", 2.178, 6.703, 19.723], ["Cu", 1.484, 2.367, 19.89], ["Cu", 2.198, 13.346, 20.016], ["Cu", 1.427, 9.046, 20.171], ["Cu", 0.744, 4.737, 20.398], ["Cu", 4.401, 0.404, 20.543], ["Cu", 5.099, 11.401, 20.685], ["Cu", 4.365, 7.113, 20.907], ["Cu", 3.668, 2.783, 21.074], ["Cu", 4.387, 13.767, 21.213], ["Cu", 3.625, 9.464, 21.371], ["Cu", 2.926, 5.154, 21.581], ["Cu", 2.208, 0.825, 21.736], ["Cu", 2.913, 11.821, 21.885], ["Cu", 2.177, 7.525, 22.088], ["Cu", 1.474, 3.2, 22.266], ["Cu", 2.198, 14.187, 22.415], ["Cu", 1.443, 9.883, 22.576], ["Cu", 0.733, 5.572, 22.776], ["Cu", 4.393, 1.247, 22.936], ["Cu", 5.105, 12.244, 23.092], ["Cu", 4.369, 7.942, 23.279], ["Cu", 3.659, 3.619, 23.451], ["Cu", 4.385, 14.609, 23.61], ["Cu", 3.639, 10.3, 23.774], ["Cu", 2.92, 5.989, 23.961], ["Cu", 2.199, 1.666, 24.127], ["Cu", 2.919, 12.662, 24.29], ["Cu", 2.184, 8.356, 24.467], ["Cu", 1.465, 4.037, 24.645], ["Cu", 2.193, 15.028, 24.808], ["Cu", 1.455, 10.719, 24.974], ["Cu", 0.729, 6.406, 25.155], ["Cu", 4.384, 2.087, 25.322]], "upper_crystal": {"fills_the_heights_above_A": 25.405, "vectors_A": [[4.3793, 0.0, 0.0], [1.4598, 15.31, 0.0], [-0.7299, -4.3146, 0.1705]], "atoms_A": [["Cu", 2.19, 0.0, 19.353]]}}, "run_times": ["r²SCAN relaxation between two leads, in our DFT code (227 atoms): 782 s on 32 vCPUs (AMD EPYC).", "r²SCAN transmission in our DFT code (321 atoms): 486 s on one H100.", "PBEsol transmission in our DFT code (321 atoms): 428 s on one H100.", "LAK transmission in our DFT code (321 atoms): 594 s on one H100."]}